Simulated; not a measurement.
{"formula": "Sb2Se3", "space_group": "C2/m", "property": "point defect", "of": {"defect": "interstitial Sb"}, "method": {"name": "DD-RSH-CAM supercell at one k-point, with the atoms held where r²SCAN+rVV10 left them after a search in PBEsol, and corrected for its size", "program": "VASP 6.6.1, with our DFT code for the band gap and the permittivities, and pydefect 0.10.1 for the correction", "known_error": "This sort of defect wasn't checked systematically, but donors' levels deeper than 0.1 eV were 0.4 eV from measured ones on average, and anion vacancies' 0.2 eV."}, "notes": ["Charges from +3 to +1 were calculated, in a supercell of 50 atoms whose images lie 9.9 Å apart. There, at one mean-value k-point, away from Γ, VASP relaxed 14 defect structures with PBEsol, and then, with r²SCAN+rVV10, the best at each charge that the defect held. A relaxation stops, often at its first step in the second functional, once it is predicted to gain under 4 meV more in the first or 8 meV in the second, and that gain is counted. One that runs out of steps may have up to 50 meV left. The size correction (after Kumagai and Oba) uses a static permittivity of 19 to 121 by axis.", "VASP then ran DD-RSH-CAM on four of the defect's structures and on the perfect cell, with the atoms held. Those are the states that were stable in r²SCAN or might become so, and the hybrid hasn't tested any other charge. The valence-band top is the perfect cell's highest level, moved by r²SCAN's step from its k-point to the true top, and the gap of 0.7 eV is DD-RSH-CAM's by our DFT code. These values leave out spin–orbit coupling, which narrows the ground state's gap by 0.07 eV. DD-RSH-CAM's share of exact exchange falls from 100% at short range to 6% at long range, which is the inverse of the crystal's electronic permittivity, and is half way between at 0.4 Å.", "Only its likeliest places were calculated, so a lower one may have been missed. Only the nearest neighbours are listed, so longer bonds may be left out.", "The remaining notes are on the crystal's structure and ground state.", "Without spin–orbit coupling, a narrow gap in r²SCAN+rVV10 of a compound of Sb, Te, Hg or Tl can be too wide as well as too narrow."], "caution": "Some of these results are doubtful; see the notes after them.", "values": {"host_band_gap_eV": 0.73}, "structure": {"cell": {"a": 14.096, "b": 4, "c": 9.913, "beta": 96.68}, "sites": [["Sb", "4i", 0.1142, 0, 0.4524], ["Sb", "4i", 0.3044, 0, 0.8632], ["Se", "4i", 0.1245, 0, 0.9616], ["Se", "4i", 0.2761, 0, 0.3452], ["Se", "4i", 0.4689, 0, 0.7088]], "relaxed_in": "r²SCAN+rVV10", "starting_structure": "a guess, made by putting other elements into another crystal's structure, and relaxing or resizing it with learned potentials"}, "ground_state": {"method": "r²SCAN+rVV10", "program": "our DFT code", "energy_above_hull_meV_per_atom": 16, "magnetic_order": "none"}, "notes_on_the_results": {"notes": ["A carrier that is widely spread in r²SCAN isn't shown to be localised in the hybrid. In so small a cell its exchange with itself and the size correction then make its level too deep, so that isn't settled.", "As the Fermi level rises through the gap, the defect's charge seems to go from +3 to +1, then 0. (+3/+1) isn't settled, and came out 0.72 eV above the valence-band top and 0.01 eV below the conduction-band bottom. It takes more than one electron at once, but there the charge +2 lies 0.00 eV higher by a hydrogen-like estimate, so near that a negative U isn't shown. (+1/0) is shallow: no supercell had that charge, and a hydrogen-like model with a calculated band mass of 0.19 free-electron masses binds it by under 0.01 eV. No negative state was found to be stable in the gap.", "Counting from the valence-band top, the study from r²SCAN+rVV10's energies, in HSE06's gap of 0.8 eV, has (+3/+2) at 0.82 eV; (+2/+1) not settled; (+1/0) not settled. That puts (+3/+2) 0.01 eV below HSE06's conduction-band bottom. Not all of that study's levels are settled.", "At a charge of +3, it has 6 Se at 2.75 to 3.11 Å and 1 Sb at 3.18 Å. At a charge of +1, it has 4 Se at 2.62 to 3.01 Å and 1 Sb at 2.93 Å, and one Se atom has moved 0.9 Å away from it.", "No run was made at a charge of 0, so a deeper state there isn't ruled out. No run was made at a negative charge, since the search stops where PBEsol shows no level of the defect's own for more electrons, so such a state isn't ruled out. The search stops at a charge of +3, though the defect has more electrons to lose. So a level may be missing where the Fermi level is low.", "The remaining notes are on the crystal's structure and ground state.", "The crystal lies 16 meV per atom above another structure of this formula, a measured one (COD 1537807) in space group Pnma, whose strongest bonds, judged by their lengths, form chains."]}, "run_times": {"this_property": ["Our DFT code, r²SCAN DFPT permittivity and Born charges with their ground state (10 atoms, 144 k-points, further k-points of its own for the field's response): 1.7 min on 16 vCPUs (AMD EPYC).", "Our DFT code, RPA@r²SCAN dielectric matrix at one q-point with its ground state (10 atoms, 3 k-points, 1,158 empty bands, 150 eV screening cutoff): 29 s on 16 vCPUs (AMD EPYC).", "Our DFT code, DD-RSH-CAM single point (10 atoms, 60 k-points): 1.8 min on 16 vCPUs (AMD EPYC).", "Our DFT code, DD-RSH-CAM's screened stand-in single point with band energies (10 atoms, 60 k-points, bands at 7 k-points): 3.9 min on 16 vCPUs (AMD EPYC).", "Our DFT code, r²SCAN single point, 2 runs (10 atoms): 9 s (40 k-points) and 14 s (144 k-points) on 4 vCPUs (AMD EPYC).", "Our DFT code, r²SCAN single point with band energies (10 atoms, 96 k-points, bands at 141 k-points): 16 s on 16 vCPUs (AMD EPYC).", "Our DFT code, r²SCAN single point with band energies, 4 runs (10 atoms): from 12 s (96 k-points, bands at 10 k-points) to 18 s (96 k-points, bands at 39 k-points) on 4 vCPUs (AMD EPYC), summing to 61 s.", "Our DFT code, HSE06 single point with band energies (10 atoms, 60 k-points, bands at 7 k-points): 3.3 min on 16 vCPUs (AMD EPYC).", "Our DFT code, r²SCAN DFPT Γ-point phonons, permittivity and Born charges with their ground state (10 atoms, 144 k-points, further k-points of its own for the field's response): 2.8 min on 16 vCPUs (AMD EPYC).", "pydefect, finite-size charge corrections, 21 runs: 2 to 4 s each on 4 vCPUs, summing to 63 s.", "Its runs, timed or not, include those on the perfect crystal, and the semilocal search for the defect's structures."]}}